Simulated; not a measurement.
{"formula": "Cs3ZnH5", "space_group": "I4/mcm", "property": "point defect", "of": {"defect": "Al on Zn's site"}, "method": {"name": "HSE06 supercell at one k-point, with the atoms held where r²SCAN left them after a search in PBEsol, and corrected for its size", "program": "VASP 6.6.1, with our DFT code for the band gap and the permittivities, and pydefect 0.10.1 for the correction"}, "notes": ["Charges from +1 to −1 were calculated, in a supercell of 72 atoms whose images lie 11.7 Å apart. There, at one mean-value k-point, away from Γ, VASP relaxed ten defect structures with PBEsol, and then, with r²SCAN, the best at each charge that the defect held. A relaxation stops, often at its first step in the second functional, once it is predicted to gain under 4 meV more in the first or 8 meV in the second, and that gain is counted. One that runs out of steps may have up to 50 meV left. The size correction (after Kumagai and Oba) uses a static permittivity of 8.0 to 8.6 by axis.", "Only the nearest neighbours are listed, so longer bonds may be left out.", "The remaining notes are on the crystal's structure and ground state.", "The gap in r²SCAN is typically 20 to 30% too narrow, by our tests."], "caution": "Some of these results are doubtful; see the notes after them.", "structure": {"cell": {"a": 8.246, "c": 12.206}, "sites": [["Cs", "4a", 0, 0, 0.25], ["Cs", "8h", 0.1781, 0.6781, 0], ["Zn", "4b", 0, 0.5, 0.25], ["H", "4c", 0, 0, 0], ["H", "16l", 0.1149, 0.6149, 0.3297]], "relaxed_in": "r²SCAN", "starting_structure": "a calculated one from the Materials Project"}, "values": {"host_band_gap_eV": 3.71, "stable_charges": [1, 0, -1], "further_charges_may_be_stable": true, "transition_levels": [{"charges": "+1/0", "above_valence_band_eV": 3.1, "below_conduction_band_eV": 0.61}, {"charges": "0/-1", "above_valence_band_eV": 3.17, "below_conduction_band_eV": 0.53}]}, "ground_state": {"method": "r²SCAN", "program": "our DFT code", "energy_above_hull_meV_per_atom": 0, "magnetic_order": "none"}, "notes_on_the_results": {"notes": ["VASP then ran HSE06 on three of the defect's structures and on the perfect cell, with the atoms held. Those are the states that were stable in r²SCAN or might become so, and the hybrid hasn't tested any other charge. The valence-band top is the perfect cell's highest level, moved by r²SCAN's step from its k-point to the true top, and the gap of 3.7 eV is HSE06's by our DFT code.", "As the Fermi level rises through the gap, the defect's charge goes from +1 to 0, then −1. (+1/0) lies 3.10 eV above the valence-band top and 0.61 eV below the conduction-band bottom. (0/−1) lies 3.17 eV above the valence-band top and 0.53 eV below the conduction-band bottom.", "Counting from the valence-band top, the study from r²SCAN's energies, in the same gap, has (+1/0) at 2.29 eV. That study's energy at a charge of 0 isn't plain r²SCAN's, whose self-interaction tends to spread a carrier. The trapped electron's energy is taken from its orbital, as calculated in the same structure without that carrier. Not all of that study's levels are settled.", "At a charge of +1, it has 4 H at 1.63 Å, where Zn had 4 H at 1.66 Å. At a charge of 0, with one unpaired electron and 39% of the atoms' spin on one Al, it has 4 H at 1.68 to 1.75 Å, where Zn had 4 H at 1.66 Å, and lies 0.3 Å off the site. At a charge of −1, it has 4 H at 1.72 to 1.88 Å, where Zn had 4 H at 1.66 Å, and lies 0.4 Å off the site, and 2 H atoms have moved 0.8 to 0.9 Å off their sites.", "With self-interaction taken out, the study in r²SCAN traps an electron 1.42 eV from the conduction-band bottom, at a charge of 0. Methods can differ by half an eV or more on such a carrier, even on one structure.", "No starting structure put a second electron into the first one's distortion, so a state with two may lie lower than any here, which would deepen its level or add one.", "The charge 0 is stable by only 0.03 eV, which is within this method's error, so it may not be stable at all. HSE06 often makes so wide a gap too narrow, by a few tenths of an eV or, in the widest, by over 2 eV, so levels may lie further from one edge or both than is given, and one just inside the true gap may be missed."], "on_the_method": {"known_error": "Twenty donors' levels were 0.13 eV from measured ones on average, but the eight deeper than 0.1 eV were 0.3 off and the worst 1.2."}}, "run_times": {"this_property": ["Our DFT code, r²SCAN single point (18 atoms, 3×3×3 k-mesh): 7 s on 4 vCPUs (AMD EPYC).", "Our DFT code, HSE06 single point (18 atoms, 16 k-points): 36 s on 16 vCPUs (AMD EPYC).", "Our DFT code, r²SCAN single point with band energies (18 atoms, 75 k-points, bands at 4 k-points): 10 s on 4 vCPUs (AMD EPYC).", "Our DFT code, r²SCAN DFPT Γ-point phonons, permittivity and Born charges with their ground state (18 atoms, 3×3×3 k-mesh, further k-points of its own for the field's response): 28 s on 16 vCPUs (AMD EPYC).", "pydefect, finite-size charge corrections, 16 runs: 2 to 3 s each on 4 vCPUs (AMD EPYC), summing to 37 s.", "Its runs, timed or not, include those on the perfect crystal, and the semilocal search for the defect's structures."]}}